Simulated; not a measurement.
{"material": "amorphous Al₀.₉Y₀.₁O₁.₅ on SiGe", "family": "amorphous insulators on silicon, germanium and other cubic channels", "design": {"channel": "SiGe", "host": "Al", "guest": "Y", "share": 0.1, "nitrogen": 0}, "what": "one periodic stack of amorphous Al₀.₉Y₀.₁O₁.₅ and SiGe(001), with two interfaces", "formula": "Al50Y6Ge44O100Si44", "method": "A stack is periodic, with two abrupt interfaces on SiGe(001), and has no native oxide, interlayer, hydrogen or fixed charge. The insulator has just enough extra anions to take the electrons of the faces' cut bonds. The channel is an unstrained, ordered cell of eight atoms, and not a random alloy. The insulator was melted and quenched between the faces by the learned potential PET-MAD, with every mass set to 25 u, under restraints that keep the channel whole, its back bonds free of anions, the anions apart and the film unpolarised. Then r²SCAN relaxed it for up to about eight steps at one k-point, with the channel's inner planes held, and lined up the two sides by the potentials at their atoms. The insulator's edges are medians over 6 cells of the glass alone, which PET-MAD quenched and r²SCAN relaxed. They are from PBE0 with 1/ε∞ of exact exchange, in one snapshot of PET-MAD's zero-point and 300 K vibrations. The channel's edges are HSE06's at r²SCAN's lattice, with the valence edge raised as spin–orbit coupling raises r²SCAN's. The code is our DFT code, but for the channel's lattice and spin–orbit shift and the glass's ε∞, which are VASP's.", "check_against_measurements": {"summary": "This method failed its check, against internal photoemission from one group on 12 channels and photoemission from seven groups on silicon. Between channels, a change in the insulator's conduction edge over the channel's valence edge was 0.68 eV off (root mean square), where 0.5 was allowed and predicting no change gives 0.70. A change of insulator was 0.69 eV off for electrons, against 0.64, and 0.87 for holes, against 0.92. Without silica, both were about twice as far off as predicting no change. Against internal photoemission, the conduction edges of insulators other than silica lay 0.5 eV too low on silicon, on average, and 0.5 eV too high on germanium. Barriers for holes were 0.7 eV too high on average, and Al₂O₃'s and HfO₂'s on silicon 0.9 to 2.3 eV too high. Nine of the alloy channels weren't compared, SiGe among them. The channel's gap, which the barrier for electrons subtracts, is unchecked, as are the density, the permittivity and the bonds.", "properties": {}}, "caveats": ["The potential feels no long-range field, and it sets where the ions near the interface end up, and so the interface's dipole. Melting eight pairs again in r²SCAN moved their mean barriers by up to 0.7 eV, and the standard errors leave that out.", "A stack has a gap if r²SCAN gives it over 0.3 eV at its one k-point. The others are averaged in, and the mean is unsound if they are the majority.", "By our own rule, a cell is partly crystallised if its cations' strongest Bragg peak is over half a perfect crystal's. Glassy ones have 0.15 to 0.4 of it, and some lie between.", "The hybrid's gaps of these glasses can miss those of real films by about 2 eV either way. Silica's is 9.9 eV against a measured 8.9 (Afanas'ev and Stesmans, 2000)."], "this_stack": {"electron_barrier_ev": 2.372, "hole_barrier_ev": 3.793, "r2scan_gap_at_one_k_point_ev": 0.797}, "mean_of_all_stacks": {"electron_barrier_ev": 2.011, "hole_barrier_ev": 4.156, "percent_with_a_gap": 90.0}, "partly_crystallised": false, "strongest_bragg_peak_of_the_cations": 0.165, "mean_atom_of_the_channel_faces": {"bonds_to_insulator_anions": 2.0, "bonds_to_insulator_cations": 0.062, "bonds_along_the_face": 0.0, "share_with_under_four_bonds": 0.125}, "largest_force_left_ev_angstrom": 0.11, "quench_ps": 14.1, "structure_from_learned_potential": {"lattice_angstrom": [[11.106, 0.0, 0.0], [0.0, 11.106, 0.0], [0.0, 0.0, 31.451]], "sites_fractional": [["Si", 0.992, 0.9916, 0.4424], ["Ge", 0.2595, 0.2357, 0.4309], ["Si", 0.0193, 0.4993, 0.4421], ["Ge", 0.2218, 0.7204, 0.4436], ["Si", 0.516, 0.9234, 0.4638], ["Ge", 0.7408, 0.2544, 0.4395], ["Si", 0.5086, 0.5191, 0.4362], ["Ge", 0.802, 0.7683, 0.4451], ["Si", 0.1236, 0.3706, 0.3955], ["Ge", 0.41, 0.1041, 0.4005], ["Si", 0.1204, 0.8748, 0.399], ["Ge", 0.3736, 0.629, 0.3953], ["Si", 0.6175, 0.3805, 0.3951], ["Ge", 0.8817, 0.1275, 0.3988], ["Si", 0.6312, 0.8652, 0.4034], ["Ge", 0.8926, 0.6188, 0.3977], ["Si", 0.0016, 0.2495, 0.3524], ["Ge", 0.2518, 0.0029, 0.3559], ["Si", 0.0062, 0.7505, 0.353], ["Ge", 0.2462, 0.5003, 0.3525], ["Si", 0.501, 0.2476, 0.3526], ["Ge", 0.7427, 0.0016, 0.3562], ["Si", 0.5054, 0.7535, 0.3545], ["Ge", 0.7502, 0.5042, 0.354], ["Si", 0.1223, 0.125, 0.309], ["Ge", 0.3778, 0.375, 0.309], ["Si", 0.1223, 0.625, 0.309], ["Ge", 0.3778, 0.875, 0.309], ["Si", 0.6223, 0.125, 0.309], ["Ge", 0.8778, 0.375, 0.309], ["Si", 0.6223, 0.625, 0.309], ["Ge", 0.8778, 0.875, 0.309], ["Si", 0.0027, 0.0, 0.2648], ["Ge", 0.2472, 0.25, 0.2648], ["Si", 0.0027, 0.5, 0.2648], ["Ge", 0.2472, 0.75, 0.2648], ["Si", 0.5027, 0.0, 0.2648], ["Ge", 0.7472, 0.25, 0.2648], ["Si", 0.5027, 0.5, 0.2648], ["Ge", 0.7472, 0.75, 0.2648], ["Si", 0.1223, 0.375, 0.2207], ["Ge", 0.3778, 0.125, 0.2207], ["Si", 0.1223, 0.875, 0.2207], ["Ge", 0.3778, 0.625, 0.2207], ["Si", 0.6223, 0.375, 0.2207], ["Ge", 0.8778, 0.125, 0.2207], ["Si", 0.6223, 0.875, 0.2207], ["Ge", 0.8778, 0.625, 0.2207], ["Si", 0.0027, 0.25, 0.1766], ["Ge", 0.2472, 0.0, 0.1766], ["Si", 0.0027, 0.75, 0.1766], ["Ge", 0.2472, 0.5, 0.1766], ["Si", 0.5027, 0.25, 0.1766], ["Ge", 0.7472, 0.0, 0.1766], ["Si", 0.5027, 0.75, 0.1766], ["Ge", 0.7472, 0.5, 0.1766], ["Si", 0.1223, 0.125, 0.1324], ["Ge", 0.3778, 0.375, 0.1324], ["Si", 0.1223, 0.625, 0.1324], ["Ge", 0.3778, 0.875, 0.1324], ["Si", 0.6223, 0.125, 0.1324], ["Ge", 0.8778, 0.375, 0.1324], ["Si", 0.6223, 0.625, 0.1324], ["Ge", 0.8778, 0.875, 0.1324], ["Si", 0.0096, 0.0008, 0.0883], ["Ge", 0.2448, 0.2472, 0.085], ["Si", 0.0035, 0.5024, 0.0862], ["Ge", 0.2594, 0.7362, 0.0896], ["Si", 0.5024, 0.002, 0.0862], ["Ge", 0.7594, 0.2362, 0.0892], ["Si", 0.505, 0.5009, 0.0899], ["Ge", 0.7445, 0.7474, 0.0867], ["Si", 0.1313, 0.3876, 0.0401], ["Ge", 0.3688, 0.114, 0.0384], ["Si", 0.1284, 0.862, 0.05], ["Ge", 0.412, 0.6448, 0.0435], ["Si", 0.6201, 0.3584, 0.0525], ["Ge", 0.9029, 0.1334, 0.0407], ["Si", 0.6224, 0.8749, 0.0419], ["Ge", 0.8736, 0.6247, 0.0407], ["Si", 0.9915, 0.2937, 0.9936], ["Ge", 0.2473, 0.9542, 0.9937], ["Si", 0.012, 0.7519, 0.0032], ["Ge", 0.3008, 0.4921, 0.0016], ["Si", 0.4893, 0.2616, 0.0048], ["Ge", 0.8008, 0.9713, 0.0017], ["Si", 0.5147, 0.8236, 0.9804], ["Ge", 0.7518, 0.4609, 0.005], ["O", 0.4148, 0.6182, 0.656], ["O", 0.6211, 0.8437, 0.5913], ["O", 0.1212, 0.5964, 0.4561], ["O", 0.568, 0.6141, 0.8098], ["Al", 0.5553, 0.7837, 0.8121], ["Al", 0.1803, 0.4004, 0.837], ["O", 0.5329, 0.3806, 0.7799], ["O", 0.8426, 0.2338, 0.6089], ["O", 0.7583, 0.6195, 0.8991], ["O", 0.4101, 0.2265, 0.6239], ["O", 0.8248, 0.0242, 0.9485], ["O", 0.4666, 0.3325, 0.897], ["Al", 0.5998, 0.0852, 0.8293], ["O", 0.4153, 0.9282, 0.8881], ["O", 0.0375, 0.5479, 0.9017], ["O", 0.0217, 0.1047, 0.5582], ["O", 0.2404, 0.7376, 0.5029], ["O", 0.8657, 0.8595, 0.7504], ["Al", 0.5658, 0.6189, 0.671], ["O", 0.5407, 0.0397, 0.4949], ["O", 0.304, 0.004, 0.7813], ["Al", 0.3639, 0.2293, 0.868], ["O", 0.9495, 0.4409, 0.482], ["O", 0.134, 0.5288, 0.7087], ["Al", 0.0872, 0.2014, 0.8973], ["O", 0.2129, 0.437, 0.6216], ["Al", 0.3043, 0.8796, 0.5171], ["O", 0.6706, 0.6107, 0.6282], ["O", 0.8376, 0.6141, 0.733], ["O", 0.5542, 0.6877, 0.9675], ["Al", 0.9712, 0.9466, 0.9272], ["Al", 0.825, 0.9783, 0.7084], ["O", 0.2259, 0.0946, 0.6979], ["O", 0.7323, 0.4325, 0.8437], ["Al", 0.3914, 0.291, 0.772], ["O", 0.9359, 0.8651, 0.9802], ["Al", 0.9853, 0.5859, 0.7057], ["Al", 0.0217, 0.8532, 0.7377], ["O", 0.2712, 0.6783, 0.5889], ["O", 0.6375, 0.3709, 0.6012], ["O", 0.0396, 0.2623, 0.947], ["O", 0.2278, 0.7316, 0.8944], ["Al", 0.1927, 0.6289, 0.5419], ["O", 0.6298, 0.7748, 0.7601], ["Al", 0.905, 0.708, 0.5518], ["O", 0.0556, 0.3235, 0.8615], ["Al", 0.261, 0.8856, 0.9002], ["Al", 0.6278, 0.5992, 0.9321], ["O", 0.3977, 0.7925, 0.8187], ["O", 0.9669, 0.0891, 0.8938], ["O", 0.7545, 0.2624, 0.9058], ["Al", 0.613, 0.3126, 0.9255], ["Al", 0.19, 0.3683, 0.5704], ["O", 0.883, 0.9033, 0.4561], ["Al", 0.1587, 0.6186, 0.9251], ["O", 0.8112, 0.8902, 0.6606], ["O", 0.2305, 0.2272, 0.484], ["O", 0.4852, 0.3035, 0.5373], ["O", 0.5915, 0.9115, 0.9496], ["O", 0.4317, 0.4599, 0.4737], ["Y", 0.223, 0.0818, 0.6187], ["Al", 0.9662, 0.8466, 0.6478], ["O", 0.303, 0.2997, 0.82], ["O", 0.361, 0.5882, 0.7642], ["O", 0.6958, 0.2306, 0.4914], ["Al", 0.4299, 0.4608, 0.5289], ["Al", 0.8004, 0.7588, 0.8712], ["O", 0.998, 0.9668, 0.6939], ["Y", 0.1675, 0.3383, 0.6817], ["Y", 0.246, 0.6775, 0.824], ["O", 0.5729, 0.2144, 0.9663], ["O", 0.4136, 0.8753, 0.5557], ["O", 0.669, 0.9904, 0.7217], ["Al", 0.7187, 0.271, 0.6354], ["Y", 0.6388, 0.181, 0.7234], ["O", 0.3992, 0.993, 0.6306], ["O", 0.4444, 0.1669, 0.7425], ["O", 0.7898, 0.7086, 0.5012], ["O", 0.2896, 0.5283, 0.9445], ["O", 0.0431, 0.2478, 0.7261], ["Al", 0.1502, 0.1327, 0.5202], ["O", 0.6389, 0.7986, 0.8662], ["Al", 0.5083, 0.1014, 0.6219], ["Al", 0.3514, 0.0401, 0.7294], ["O", 0.8744, 0.748, 0.6068], ["O", 0.5738, 0.0863, 0.5692], ["Al", 0.7247, 0.784, 0.6294], ["Al", 0.7612, 0.476, 0.7156], ["O", 0.3679, 0.8527, 0.9753], ["Al", 0.6781, 0.5187, 0.5818], ["Al", 0.9854, 0.2232, 0.5934], ["Al", 0.573, 0.1782, 0.5213], ["O", 0.4021, 0.3697, 0.9882], ["O", 0.1481, 0.5044, 0.7967], ["O", 0.1263, 0.7939, 0.7774], ["O", 0.8783, 0.3839, 0.9799], ["Al", 0.6686, 0.5757, 0.8498], ["O", 0.0361, 0.605, 0.5458], ["O", 0.4277, 0.4726, 0.5876], ["O", 0.6735, 0.0437, 0.8776], ["O", 0.6268, 0.1501, 0.6525], ["O", 0.9117, 0.8448, 0.8913], ["O", 0.2157, 0.936, 0.8493], ["O", 0.9763, 0.8367, 0.5345], ["Al", 0.8921, 0.2907, 0.7184], ["O", 0.2405, 0.1835, 0.8961], ["O", 0.5323, 0.5594, 0.8907], ["O", 0.4505, 0.1228, 0.8424], ["O", 0.4259, 0.9131, 0.7117], ["O", 0.7878, 0.3657, 0.7578], ["O", 0.3, 0.3668, 0.7347], ["O", 0.3718, 0.8995, 0.4666], ["O", 0.0784, 0.9192, 0.6149], ["O", 0.7944, 0.6851, 0.8212], ["Al", 0.048, 0.9461, 0.5605], ["Al", 0.4845, 0.3298, 0.5935], ["O", 0.0292, 0.3573, 0.5636], ["Al", 0.7844, 0.7319, 0.7668], ["O", 0.6055, 0.6177, 0.4527], ["O", 0.2263, 0.2166, 0.5637], ["O", 0.0634, 0.0668, 0.4766], ["Al", 0.8015, 0.1127, 0.9032], ["O", 0.2811, 0.5005, 0.8641], ["O", 0.8386, 0.1412, 0.7142], ["O", 0.7187, 0.3439, 0.6849], ["Al", 0.3881, 0.959, 0.8289], ["Al", 0.5724, 0.8696, 0.7189], ["Y", 0.4264, 0.807, 0.6214], ["O", 0.8213, 0.5386, 0.5589], ["O", 0.1568, 0.9465, 0.9411], ["O", 0.1028, 0.6794, 0.9733], ["O", 0.2007, 0.9814, 0.5392], ["O", 0.5956, 0.7767, 0.6723], ["O", 0.6042, 0.5413, 0.718], ["O", 0.6762, 0.1895, 0.8001], ["Al", 0.5093, 0.5383, 0.7658], ["Al", 0.2344, 0.5049, 0.7502], ["O", 0.0124, 0.7407, 0.6912], ["O", 0.9183, 0.4414, 0.6934], ["O", 0.0866, 0.2132, 0.6367], ["Al", 0.0746, 0.0928, 0.7189], ["Al", 0.5736, 0.9216, 0.8955], ["Al", 0.6877, 0.3446, 0.8009], ["Al", 0.3951, 0.4816, 0.9011], ["Al", 0.5615, 0.9305, 0.5486], ["Al", 0.9507, 0.4713, 0.537], ["O", 0.5826, 0.8293, 0.5011], ["O", 0.2574, 0.4801, 0.5352], ["O", 0.5495, 0.9483, 0.8102], ["O", 0.0595, 0.0108, 0.7664], ["Al", 0.1663, 0.9411, 0.7971], ["O", 0.5771, 0.5662, 0.5388], ["Y", 0.9013, 0.4255, 0.8968], ["Al", 0.3208, 0.5517, 0.6177], ["Al", 0.6335, 0.6746, 0.5032], ["O", 0.6644, 0.455, 0.953]]}, "structure_after_r2scan": {"lattice_angstrom": [[11.106, 0.0, 0.0], [0.0, 11.106, 0.0], [0.0, 0.0, 31.451]], "sites_fractional": [["Si", 0.9873, 0.9874, 0.4419], ["Ge", 0.2658, 0.2326, 0.431], ["Si", 0.0179, 0.4955, 0.4411], ["Ge", 0.2174, 0.7161, 0.442], ["Si", 0.5117, 0.9138, 0.463], ["Ge", 0.7334, 0.2442, 0.4374], ["Si", 0.5054, 0.5105, 0.4357], ["Ge", 0.7983, 0.7659, 0.445], ["Si", 0.1239, 0.3642, 0.3961], ["Ge", 0.4161, 0.1027, 0.3997], ["Si", 0.1189, 0.872, 0.3993], ["Ge", 0.3721, 0.6259, 0.3956], ["Si", 0.6145, 0.3747, 0.394], ["Ge", 0.8812, 0.124, 0.3979], ["Si", 0.6287, 0.8591, 0.4036], ["Ge", 0.8911, 0.6173, 0.3977], ["Si", 0.9997, 0.2481, 0.3518], ["Ge", 0.2508, 0.0019, 0.3562], ["Si", 0.0046, 0.7494, 0.3527], ["Ge", 0.244, 0.4974, 0.3525], ["Si", 0.4982, 0.2456, 0.3509], ["Ge", 0.7395, 0.9982, 0.3562], ["Si", 0.5027, 0.7506, 0.3541], ["Ge", 0.7489, 0.502, 0.3538], ["Si", 0.1223, 0.125, 0.309], ["Ge", 0.3778, 0.375, 0.309], ["Si", 0.1223, 0.625, 0.309], ["Ge", 0.3778, 0.875, 0.309], ["Si", 0.6223, 0.125, 0.309], ["Ge", 0.8778, 0.375, 0.309], ["Si", 0.6223, 0.625, 0.309], ["Ge", 0.8778, 0.875, 0.309], ["Si", 0.0027, 0.0, 0.2648], ["Ge", 0.2472, 0.25, 0.2648], ["Si", 0.0027, 0.5, 0.2648], ["Ge", 0.2472, 0.75, 0.2648], ["Si", 0.5027, 0.0, 0.2648], ["Ge", 0.7472, 0.25, 0.2648], ["Si", 0.5027, 0.5, 0.2648], ["Ge", 0.7472, 0.75, 0.2648], ["Si", 0.1223, 0.375, 0.2207], ["Ge", 0.3778, 0.125, 0.2207], ["Si", 0.1223, 0.875, 0.2207], ["Ge", 0.3778, 0.625, 0.2207], ["Si", 0.6223, 0.375, 0.2207], ["Ge", 0.8778, 0.125, 0.2207], ["Si", 0.6223, 0.875, 0.2207], ["Ge", 0.8778, 0.625, 0.2207], ["Si", 0.0027, 0.25, 0.1766], ["Ge", 0.2472, 0.0, 0.1766], ["Si", 0.0027, 0.75, 0.1766], ["Ge", 0.2472, 0.5, 0.1766], ["Si", 0.5027, 0.25, 0.1766], ["Ge", 0.7472, 0.0, 0.1766], ["Si", 0.5027, 0.75, 0.1766], ["Ge", 0.7472, 0.5, 0.1766], ["Si", 0.1223, 0.125, 0.1324], ["Ge", 0.3778, 0.375, 0.1324], ["Si", 0.1223, 0.625, 0.1324], ["Ge", 0.3778, 0.875, 0.1324], ["Si", 0.6223, 0.125, 0.1324], ["Ge", 0.8778, 0.375, 0.1324], ["Si", 0.6223, 0.625, 0.1324], ["Ge", 0.8778, 0.875, 0.1324], ["Si", 0.0071, 0.0035, 0.0882], ["Ge", 0.2434, 0.248, 0.0851], ["Si", 0.0012, 0.5039, 0.0859], ["Ge", 0.2557, 0.7389, 0.0896], ["Si", 0.4995, 0.0042, 0.0868], ["Ge", 0.7565, 0.2395, 0.0893], ["Si", 0.5013, 0.5026, 0.0902], ["Ge", 0.7445, 0.7475, 0.0873], ["Si", 0.1282, 0.3884, 0.0399], ["Ge", 0.3669, 0.1148, 0.0383], ["Si", 0.1262, 0.8656, 0.0499], ["Ge", 0.4096, 0.6483, 0.0437], ["Si", 0.6154, 0.3602, 0.0526], ["Ge", 0.8997, 0.1374, 0.0404], ["Si", 0.6186, 0.8741, 0.0441], ["Ge", 0.8702, 0.6275, 0.0395], ["Si", 0.9865, 0.2953, 0.9942], ["Ge", 0.2529, 0.9519, 0.9951], ["Si", 0.0069, 0.7599, 0.0028], ["Ge", 0.2977, 0.4946, 0.0029], ["Si", 0.485, 0.2643, 0.005], ["Ge", 0.7902, 0.9789, 0.0032], ["Si", 0.5174, 0.8229, 0.9824], ["Ge", 0.7467, 0.4619, 0.0053], ["O", 0.4048, 0.6126, 0.6531], ["O", 0.6124, 0.8365, 0.5892], ["O", 0.1195, 0.592, 0.4563], ["O", 0.5505, 0.6132, 0.8092], ["Al", 0.5385, 0.7835, 0.8109], ["Al", 0.1673, 0.3994, 0.8368], ["O", 0.5159, 0.3804, 0.7771], ["O", 0.8294, 0.2263, 0.6062], ["O", 0.7456, 0.6174, 0.8969], ["O", 0.3989, 0.217, 0.6216], ["O", 0.8026, 0.0264, 0.9484], ["O", 0.4547, 0.3333, 0.8964], ["Al", 0.585, 0.085, 0.8281], ["O", 0.4056, 0.9268, 0.8875], ["O", 0.026, 0.549, 0.903], ["O", 0.012, 0.1011, 0.5569], ["O", 0.2357, 0.7361, 0.5011], ["O", 0.8496, 0.8601, 0.7503], ["Al", 0.5543, 0.6168, 0.6693], ["O", 0.5447, 0.0282, 0.4945], ["O", 0.2876, 0.0052, 0.7818], ["Al", 0.3518, 0.2318, 0.8664], ["O", 0.9435, 0.4392, 0.4804], ["O", 0.1198, 0.541, 0.7093], ["Al", 0.0736, 0.2021, 0.8975], ["O", 0.1965, 0.4381, 0.6204], ["Al", 0.2965, 0.8792, 0.5154], ["O", 0.6636, 0.6077, 0.628], ["O", 0.8226, 0.6155, 0.7313], ["O", 0.5597, 0.688, 0.9692], ["Al", 0.9364, 0.9476, 0.9263], ["Al", 0.8085, 0.9758, 0.7079], ["O", 0.2099, 0.0871, 0.6973], ["O", 0.7118, 0.4308, 0.8424], ["Al", 0.3727, 0.2936, 0.7688], ["O", 0.9298, 0.8726, 0.9791], ["Al", 0.9707, 0.592, 0.7055], ["Al", 0.0068, 0.8563, 0.738], ["O", 0.2633, 0.6736, 0.5857], ["O", 0.6251, 0.3688, 0.6025], ["O", 0.0334, 0.2598, 0.9478], ["O", 0.2164, 0.7321, 0.8942], ["Al", 0.1832, 0.6255, 0.5388], ["O", 0.6128, 0.7716, 0.7588], ["Al", 0.899, 0.7077, 0.5506], ["O", 0.0402, 0.3243, 0.8612], ["Al", 0.2535, 0.8858, 0.9003], ["Al", 0.6197, 0.5978, 0.9319], ["O", 0.3812, 0.7929, 0.818], ["O", 0.9504, 0.0895, 0.895], ["O", 0.7428, 0.2665, 0.9049], ["Al", 0.6014, 0.3158, 0.925], ["Al", 0.1775, 0.3671, 0.5693], ["O", 0.876, 0.902, 0.4562], ["Al", 0.1493, 0.6194, 0.9256], ["O", 0.7968, 0.8871, 0.6598], ["O", 0.2359, 0.2113, 0.4835], ["O", 0.4812, 0.2963, 0.536], ["O", 0.5849, 0.9103, 0.9488], ["O", 0.424, 0.4538, 0.4727], ["Y", 0.2159, 0.0855, 0.6202], ["Al", 0.9533, 0.8492, 0.6472], ["O", 0.2904, 0.3015, 0.8181], ["O", 0.3477, 0.588, 0.763], ["O", 0.6895, 0.2233, 0.4895], ["Al", 0.4198, 0.4523, 0.5276], ["Al", 0.7835, 0.7563, 0.8685], ["O", 0.9801, 0.9685, 0.6934], ["Y", 0.131, 0.3529, 0.6809], ["Y", 0.2299, 0.6774, 0.8242], ["O", 0.5651, 0.2164, 0.9656], ["O", 0.4064, 0.8753, 0.5536], ["O", 0.6515, 0.9857, 0.72], ["Al", 0.7091, 0.2658, 0.6345], ["Y", 0.6203, 0.1743, 0.7223], ["O", 0.3898, 0.9849, 0.6307], ["O", 0.4257, 0.1669, 0.7409], ["O", 0.7851, 0.7062, 0.5016], ["O", 0.2806, 0.5305, 0.9454], ["O", 0.0222, 0.2448, 0.7249], ["Al", 0.144, 0.1287, 0.5196], ["O", 0.6239, 0.7976, 0.8645], ["Al", 0.4982, 0.0928, 0.6207], ["Al", 0.3342, 0.0375, 0.7296], ["O", 0.8644, 0.7487, 0.6051], ["O", 0.5662, 0.0796, 0.5686], ["Al", 0.7145, 0.7803, 0.628], ["Al", 0.7505, 0.4758, 0.7144], ["O", 0.371, 0.8477, 0.9789], ["Al", 0.6692, 0.5138, 0.5818], ["Al", 0.974, 0.2193, 0.5916], ["Al", 0.5688, 0.1701, 0.5203], ["O", 0.399, 0.3734, 0.9879], ["O", 0.1354, 0.5047, 0.7968], ["O", 0.1094, 0.7949, 0.7783], ["O", 0.8718, 0.3835, 0.9803], ["Al", 0.6492, 0.5733, 0.8494], ["O", 0.0265, 0.6015, 0.5444], ["O", 0.4114, 0.4608, 0.5858], ["O", 0.6601, 0.0448, 0.8765], ["O", 0.6134, 0.1487, 0.6517], ["O", 0.8911, 0.8448, 0.8895], ["O", 0.2018, 0.9376, 0.8502], ["O", 0.9763, 0.833, 0.5335], ["Al", 0.8707, 0.2873, 0.7175], ["O", 0.2267, 0.1901, 0.8938], ["O", 0.5193, 0.5599, 0.8916], ["O", 0.4366, 0.1221, 0.8421], ["O", 0.4085, 0.9095, 0.7134], ["O", 0.7751, 0.3695, 0.7577], ["O", 0.2765, 0.367, 0.7323], ["O", 0.3661, 0.9002, 0.4651], ["O", 0.0672, 0.9205, 0.6153], ["O", 0.7793, 0.6829, 0.819], ["Al", 0.0426, 0.9441, 0.5604], ["Al", 0.4748, 0.3214, 0.5922], ["O", 0.0172, 0.3542, 0.5624], ["Al", 0.768, 0.7319, 0.7654], ["O", 0.6068, 0.603, 0.453], ["O", 0.2139, 0.2159, 0.5633], ["O", 0.0567, 0.0638, 0.4763], ["Al", 0.7838, 0.1168, 0.903], ["O", 0.2668, 0.4984, 0.8649], ["O", 0.8189, 0.1366, 0.7153], ["O", 0.72, 0.3368, 0.6845], ["Al", 0.3739, 0.9596, 0.8287], ["Al", 0.5545, 0.8654, 0.7173], ["Y", 0.4153, 0.801, 0.6176], ["O", 0.8109, 0.5319, 0.5583], ["O", 0.1749, 0.9533, 0.9441], ["O", 0.0952, 0.6862, 0.9727], ["O", 0.194, 0.9788, 0.5391], ["O", 0.5802, 0.7748, 0.6705], ["O", 0.5925, 0.5381, 0.7163], ["O", 0.6587, 0.1891, 0.7979], ["Al", 0.4956, 0.5389, 0.7642], ["Al", 0.2199, 0.5072, 0.7496], ["O", 0.9978, 0.7449, 0.6909], ["O", 0.9122, 0.4431, 0.6931], ["O", 0.072, 0.2142, 0.636], ["Al", 0.0595, 0.0921, 0.7179], ["Al", 0.5626, 0.9208, 0.8951], ["Al", 0.67, 0.3443, 0.7989], ["Al", 0.3816, 0.4818, 0.9017], ["Al", 0.5562, 0.924, 0.5465], ["Al", 0.94, 0.4686, 0.5355], ["O", 0.5711, 0.8156, 0.4999], ["O", 0.2458, 0.4755, 0.533], ["O", 0.535, 0.948, 0.8092], ["O", 0.0455, 0.0099, 0.7657], ["Al", 0.1505, 0.9422, 0.798], ["O", 0.5675, 0.5603, 0.5393], ["Y", 0.8885, 0.4292, 0.8949], ["Al", 0.3092, 0.5471, 0.6154], ["Al", 0.6295, 0.6645, 0.503], ["O", 0.6582, 0.4546, 0.9528]]}, "definitions": "The barrier for holes is the channel's valence edge less the insulator's, and that for electrons is the insulator's conduction edge less the channel's. By our own rule, the glass's valence edge passes over one filled level for every 20 anions, which in oxides usually puts it 0.2 to 0.7 eV under the highest, and with nitrogen can put it further. Its conduction edge passes over up to as many empty levels that are spread over fewer than ten atoms.", "run_times": ["r²SCAN and HSE06 on the channel's crystal in our DFT code (8 atoms): 40 s on 16 vCPUs (AMD EPYC).", "melt, quench and vibrations of the glass with PET-MAD, 6 runs (120 atoms): 1,290 to 1,602 s each on 4 vCPUs (Intel Xeon).", "r²SCAN relaxation of the glass in our DFT code, 6 runs (120 atoms): 128 to 296 s each on 16 vCPUs (AMD EPYC, Intel Xeon).", "levels of the glass in our DFT code, once with HSE06 and twice with dielectric-dependent PBE0, 6 runs (120 atoms): 147 to 430 s each on 16 vCPUs (AMD EPYC, Intel Xeon).", "melt and quench of the insulator on the channel with PET-MAD, 10 runs (244 atoms): 1,298 to 1,813 s each on 16 vCPUs (AMD EPYC).", "r²SCAN relaxation of the stack in our DFT code, 10 runs (244 atoms): 127 to 325 s each on 16 vCPUs (AMD EPYC, Intel Xeon)."]}